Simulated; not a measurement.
{"formula": "Na2BaFeV2O8", "space_group": "C2/m", "property": "magnetic ordering temperature, exchange couplings and magnons", "method": {"name": "r²SCAN+U (U = 2.5 eV on Fe and 1 eV on V) fit to collinear orders' energies, with a classical Monte Carlo", "program": "The DFT code and UppASD 6.0.2", "known_error": "On oxides and fluorides with a U it was mostly too low, and came within a quarter of the measured ordering temperature for 7 of 9 in our first test but only 1 of 11 in a second, where it gave 0.1 to 2 times the measured one, and it was far too high for a ferromagnetic iodide."}, "notes": ["These values belong to the calculated collinear order, which may well not be the real one, and another order would have others.", "The couplings are from the energies of collinear orders, with the relaxed crystal held. 10 runs were made, in cells of up to 28 atoms. The k-meshes have 24 to 36 points.", "The model leaves out anisotropy, which can hold a collinear order against a small gain.", "The Curie–Weiss temperature is much rougher than an ordering temperature, and can have the wrong sign where couplings compete.", "A coupling's neighbours are the number of such pairs that an atom of its first site has, on average.", "With the same couplings, quantum spins S would have mean-field and Curie–Weiss temperatures (S + 1)/S times as large as these classical ones.", "With a U the couplings and magnons may still be too strong. Classical spins order too low, which can hide that in the temperature.", "The remaining notes are on the crystal's structure and ground state.", "In our tests on oxides, the gap in r²SCAN with a U missed measured ones by 0.5 eV on average, and was about as often too wide as too narrow.", "r²SCAN+U can choose the wrong magnetic order, or give one to a crystal that really has none.", "With a U, an order of the d orbitals can distort a crystal far more than it really does."], "caution": "Some of these results are doubtful; see the notes after them.", "values": {"curie_temperature_K": null, "mean_field_temperature_K": null, "curie_weiss_temperature_K": 4.5, "model_keeps_the_order": false, "magnon_bandwidth_meV": null, "mean_spins_with_what_they_induce_μB": {"Fe": 4.0}, "chief_couplings": [{"pair": "Fe–Fe", "distance_Å": 5.56, "neighbours": 2, "J_meV": 0.15}, {"pair": "Fe–Fe", "distance_Å": 5.62, "neighbours": 4, "J_meV": 0.24}, {"pair": "Fe–Fe", "distance_Å": 7.07, "neighbours": 2, "J_meV": -0.03}, {"pair": "Fe–Fe", "distance_Å": 8.99, "neighbours": 4, "J_meV": 0.0}, {"pair": "Fe–Fe", "distance_Å": 9.03, "neighbours": 4, "J_meV": -0.01}]}, "structure": {"cell": {"a": 9.767, "b": 5.564, "c": 7.066, "beta": 90.02}, "sites": [["Na", "4i", 0.3366, 0, 0.6624], ["Ba", "2a", 0, 0, 0], ["Fe", "2c", 0, 0, 0.5], ["V", "4i", 0.333, 0, 0.2273], ["O", "4i", 0.1692, 0, 0.3132], ["O", "4i", 0.335, 0, 0.9883], ["O", "8j", 0.085, 0.2517, 0.683]], "relaxed_in": "r²SCAN+U (U = 2.5 eV on Fe and 1 eV on V)", "starting_structure": "a measured one from the Crystallography Open Database"}, "ground_state": {"method": "r²SCAN+U", "program": "dft", "energy_above_hull_meV_per_atom": 0, "magnetic_order": "ferromagnetic", "kind_of_order_is_decided_in_this_method": false}, "notes_on_the_results": {"notes": ["They are fitted to E = −Σ J e·e over pairs of unit vectors, so a positive J favours parallel spins. There are 5 couplings, out to 9.0 Å, which take in those of longer bonds. They have as many terms as there are energies, so nothing tests the fit. One of the orders lies 0.09 meV per spin below the calculated order.", "All of one atom's couplings add up to: Fe +1.17 meV.", "Cooled in UppASD, the model ends in another collinear order, 0.09 meV per spin below this order. That gain is 12.8% of the cooled state's energy. In that state the Fe–Fe pairs at 7.07 Å that are parallel in this order have a mean cosine of −1.00, and the Fe–Fe pairs at 9.03 Å that are parallel in this order have a mean cosine of −1.00.", "In a classical Monte Carlo (UppASD) the cooled state orders at 3.5 K, against 5.2 K in mean field. Since that state isn't the collinear order that was calculated, neither of its temperatures is given as a value.", "The remaining notes are on the crystal's structure and ground state.", "The crystal's structure is within 0.1 Å of space group P-3m1.", "The crystal's relaxation began in space group P-3m1 with 14 atoms in the primitive cell, and didn't keep that symmetry.", "The magnetic order is undecided, since the lowest states are too close to rank with confidence.", "The gap depends on the order: in r²SCAN+U and on the same k-points, another state, with opposed spins and no net moment, has a gap that is 0.07 eV wider."]}, "run_times": {"this_property": ["r²SCAN+U single point, 10 runs (28 atoms, spin-polarised): from 11 s to 22 s (both of those: 24 k-points) on 16 vCPUs (AMD EPYC), summing to 2.5 min.", "UppASD, classical Heisenberg Monte Carlo temperature scan with the model's ground state (1 spin and 8 couplings per cell, supercells of some thousands of spins): 24 s on 16 vCPUs (AMD EPYC).", "Together these used 47 vCPU-minutes."]}}